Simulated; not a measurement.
{"formula": "LiCuNiF6", "space_group": "P4_2nm", "property": "Bader charges", "method": {"name": "r²SCAN+U (U = 3 eV on Cu and 2.4 eV on Ni), with Bader's analysis of the density", "program": "our DFT code", "known_error": "In our tests on over 100 crystals, our DFT code's and VASP's mean charges of an element differed by 0.01 e in the median, and by about 0.3 e at most, in perchlorates, where our DFT code's match a calculation with all the electrons."}, "notes": ["A Bader charge is not an oxidation state: in a salt it's usually smaller, and in an alloy it also counts how the atoms share the space.", "Our own script averages the atoms' charges, and gives any maximum of the density on a bond between two like atoms of a non-metal or metalloid to those atoms.", "The remaining notes are on the crystal's structure and ground state.", "In our tests on five chlorides and bromides, the gap in r²SCAN with a U was up to 1.5 eV too narrow. We have tested no fluoride, whose gap may be several eV too narrow.", "r²SCAN+U can choose the wrong magnetic order, or give one to a crystal that really has none.", "Where Cu is beyond divalent, the gap and the moments can be false: r²SCAN with a U gave both to LaCuO₃, whose films are paramagnetic metals (Wang et al., arXiv:2504.07369, 2025)."], "structure": {"cell": {"a": 4.58, "c": 8.936}, "sites": [["Li", "2a", 0, 0, 0], ["Cu", "2a", 0, 0, 0.3329], ["Ni", "2a", 0, 0, 0.6693], ["F", "4c", 0.1922, 0.1922, 0.4942], ["F", "4c", 0.195, 0.195, 0.1748], ["F", "4c", 0.2069, 0.2069, 0.8318]], "relaxed_in": "r²SCAN+U (U = 3 eV on Cu and 2.4 eV on Ni)", "starting_structure": "a calculated one from the Alexandria database"}, "values": {"mean_charges_e": {"Li": 0.92, "Cu": 1.76, "Ni": 1.54, "F": -0.7}, "mean_basin_volumes_Å3": {"Li": 2.9, "Cu": 7.1, "Ni": 8.5, "F": 12.5}}, "ground_state": {"method": "r²SCAN+U", "program": "our DFT code", "energy_above_hull_meV_per_atom": 0, "magnetic_order": "ferrimagnetic"}, "run_times": {"this_property": ["Our DFT code, r²SCAN+U single point with Bader charges (18 atoms, 192 k-points, spin-polarised): 2.0 min on 4 vCPUs (Intel Xeon)."]}}